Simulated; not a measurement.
{"defect": "Ti in place of Si", "place": "2.8 Å from the electrode's outer plane at interface 2", "stack": "amorphous HfO₂ and amorphous SiO₂ between TiN(001) electrodes with 1.7 more O per nm²", "series": ["Ti in place of the oxide's cation, in a stack of amorphous HfO₂ and amorphous SiO₂ between TiN(001) electrodes with 1.7 more O per nm², by its depth", "Impurities in place of the oxide's cation at interface 2, in a stack of amorphous HfO₂ and amorphous SiO₂ between TiN(001) electrodes with 1.7 more O per nm², by the element"], "model": "The clean cell has 311 atoms and an area of 116 Å², with sides of 10.8 and 10.8 Å. It repeats the electrode and the oxide with no vacuum, so it's a shorted capacitor with two interfaces, whose outer planes of metal are 23.0 Å apart. The amorphous HfO₂ lies at interface 1 and reaches 12.2 Å from it, and the amorphous SiO₂ at interface 2. The electrode is 5 atomic planes of rock-salt TiN(001). It has r²SCAN's lattice. The oxide has 2 O atoms beyond its formula for each interface. So thin a glass lies partly in layers along the electrodes. The clean stack has fields of its own, which a charged defect feels: its bands fall towards the boundary between the oxides from both sides, by about 1.2 eV through the SiO₂. The learned potential PET-MAD melted the oxide and cooled it over 19 ps to its bulk's density, with springs that kept the electrode whole, the silica fully bonded and the layers from mixing. r²SCAN took the lowest of 3 such stacks, tried 56 local disturbances on it (none of the last round lowered it by over 0.06 eV), and relaxed its atoms and period. It is one model, and a real interface has many structures. A barrier comes from a straight line through the oxide's inner potentials, extended towards the metal, though in a glass they can bend. ", "method": "Plane-wave PAW DFT, with waves that fade out about a cutoff of 510 eV and end at 561, a shifted 2×2×1 k-mesh and 0.2 eV of Gaussian smearing, extrapolated to none. The meta-GGA r²SCAN relaxed all the atoms. The screened hybrid HSE06, the meta-GGA LAK and the GGA PBEsol are single points on its structures. Each functional's last run had a search for lower electronic states, and a free spin unless a note says otherwise. A hybrid gives the oxide the widest gap of these, and is the least suited to the metal. The learned potential PET-MAD relaxed 15 starts at this site. r²SCAN relaxed 3 of the resulting forms. Before r²SCAN's lowest form was chosen, another learned potential relaxed 64 distortions of the best so far, which gave no new form to try. The lattice is the clean stack's. Every formation energy includes r²SCAN's step to a 4×4×1 mesh, which is −0.00 eV. The oxide's band edges are its bulk's in the same functional, lined up by the potential at its inner atoms. A glass's lie in the tails of its bands. The cell is neutral, so any charge on the defect comes from the electrodes, whose Fermi level sets it. Every value is for this cell's 8.6 × 10¹³ defects per cm², with no correction to a lone defect. Inside the oxide that density favours smaller charges, lowers a positive defect's levels and raises a negative one's. No value has vibrations or temperature.", "known_errors": "Against 10 measured barriers for electrons, in stacks with stoichiometric interfaces, HSE06 was 1.34 eV off on average (42% of their size), mostly too low. That failed our check, as it did no better between like cases than predicting no change. Against 8 measured barriers for electrons, in stacks with oxidised interfaces, HSE06 was 0.80 eV off on average (25% of their size), mostly too low. That failed our check, as it did no better between like cases than predicting no change. A defect's shift of the barrier had the measured sign in 9 of 9 cases in HSE06, as a median over sites, though 7 of those medians were under 0.1 eV. No formation energy or size of a shift was checked. Where this model's barriers differ from a real gate's, a defect inside the oxide can take another charge there, and its energy differs by about its charge times that. In r²SCAN, doubling the cell's area (at one k-point) lowered the formation energies of charged defects inside the oxide by 0.07 to 0.21 eV in HfO₂ (four cases, averaging 3.5% of their mean size) and by 0.4 to 0.5 eV in SiO₂ (three, 23%). It moved two in amorphous Al₂O₃ by −0.1 and +0.7 eV, the second of which had rebuilt the small cell's glass, and two at an interface by up to 0.06 eV. A harder search, from other random starts, agreed within 0.02 eV in 22 of 23 sampled cases, and lowered one O vacancy in a glass by 1.4 eV (23%). Both used only PET-MAD. Further starts from another learned potential lowered 5 of 50 cases by over 0.1 eV, by a median of 0.4 eV (19%) and up to 4.8, and the method says whether this case had those. No search annealed, so a lower form can still be missed, above all in a glass.", "conventions": "A formation energy exchanges atoms with hcp Ti and Si. A solid element has its r²SCAN structure and no spin, and a hybrid's energy for a metal is a doubtful zero. Edges and peaks count from the Fermi level, and the near atoms' places from the defect, with z rising through the oxide from interface 1 to 2. The barrier runs from the Fermi level to the oxide's conduction edge. The bands' shift fades towards a far electrode because the two are shorted. The barrier's shift follows that of the bands back to the nearer interface, and a positive one raises the electrode's effective work function. A peak is one in the density of Kohn–Sham states on the oxide's atoms near the defect, between −5 and +2.8 eV, and isn't a charge transition level. An orbital of both spins that lay wholly on those atoms would count as two states.", "the_site_in_the_clean_stack_in_r²SCAN": [{"atom": "Si251", "bonds_angstrom": ["O 1.59", "O 1.62", "O 1.65", "O 1.66"], "bader_charge": 3.33}], "formation_energy_eV": {"HSE06": -0.69, "LAK": -0.78, "r²SCAN": -0.64, "PBEsol": -0.58}, "electron_barrier_of_the_clean_interface_eV": {"HSE06": 3.0, "LAK": 2.54, "r²SCAN": 2.8, "PBEsol": 2.53}, "shift_of_that_barrier_eV": {"HSE06": 0.11, "LAK": 0.1, "r²SCAN": 0.1, "PBEsol": 0.09}, "agreement_of_the_functionals": {"formation_energy": "the same sign in all, with a spread of 0.20 eV, or 30% of its mean size", "shift_of_the_barrier": "the same sign in all, with a spread of 0.02 eV, or 20% of its mean size"}, "relaxed_structure": {"r²SCAN": {"bonds_angstrom": {"Ti312": {"O303": 1.72, "O311": 1.81, "O292": 1.86, "O236": 1.9}}, "largest_move_of_a_host_atom_angstrom": {"within 5 Å": 0.31, "beyond": 0.16}, "near_atoms_angstrom": {"Ti312": [0.0, 0.0, 0.0], "O303": [1.5, -0.2, 0.83], "O311": [0.68, 0.41, -1.62], "O292": [-0.85, -1.61, -0.4], "O236": [-1.1, 1.42, 0.63], "N23": [-0.56, -0.59, 2.73], "Si281": [0.0, -2.64, -1.32], "Si289": [2.22, 0.31, -2.11], "Si282": [-2.16, 2.27, -0.32], "Ti24": [1.56, -0.14, 2.74], "O250": [1.42, -2.78, -0.62], "Ti25": [-0.96, 1.51, 2.8], "O258": [-1.19, 2.78, -1.54], "O238": [2.97, -1.04, -1.63], "O265": [0.19, -2.12, -2.87], "N17": [1.13, 1.93, 2.8], "O287": [-3.23, 1.3, -1.06]}}}, "electrons": {"HSE06": {"oxide_edges_nearest_the_defect_in_the_clean_stack_eV": {"valence": -4.58, "conduction": 2.89}, "those_edges_as_the_layer_of_defects_shifts_them_eV": {"valence": -4.52, "conduction": 2.95}, "peaks_that_it_adds_in_that_gap": [{"eV": 1.97, "state": "empty", "states_on_the_near_atoms": 3.5, "mostly_on": ["Ti312"]}], "bader_electrons_gained_by_the_electrode": 0.02, "bader_charges": {"Ti312": 2.33, "O303": -1.12, "O311": -1.42, "O292": -1.48, "O236": -1.51}, "their_changes_from_the_clean_stack": {"O303": 0.37, "O311": 0.25, "O292": 0.2, "O236": 0.16}, "spin_on_the_near_atoms_muB": 0.0, "shift_of_the_oxide's_bands_eV_by_distance_from_that_interface": {"6 Å": 0.06, "9 Å": 0.06, "13 Å": 0.05, "16 Å": 0.04, "18 Å": 0.02}}, "LAK": {"oxide_edges_nearest_the_defect_in_the_clean_stack_eV": {"valence": -3.78, "conduction": 2.44}, "those_edges_as_the_layer_of_defects_shifts_them_eV": {"valence": -3.72, "conduction": 2.5}, "peaks_that_it_adds_in_that_gap": [{"eV": 1.49, "state": "empty", "states_on_the_near_atoms": 3.5, "mostly_on": ["Ti312"]}], "bader_electrons_gained_by_the_electrode": 0.03, "bader_charges": {"Ti312": 2.3, "O303": -1.12, "O311": -1.43, "O292": -1.49, "O236": -1.51}, "their_changes_from_the_clean_stack": {"O303": 0.39, "O311": 0.27, "O292": 0.21, "O236": 0.18}, "spin_on_the_near_atoms_muB": 0.0, "shift_of_the_oxide's_bands_eV_by_distance_from_that_interface": {"6 Å": 0.06, "9 Å": 0.06, "13 Å": 0.05, "16 Å": 0.04, "18 Å": 0.02}}, "r²SCAN": {"oxide_edges_nearest_the_defect_in_the_clean_stack_eV": {"valence": -3.66, "conduction": 2.7}, "those_edges_as_the_layer_of_defects_shifts_them_eV": {"valence": -3.6, "conduction": 2.76}, "peaks_that_it_adds_in_that_gap": [{"eV": 1.48, "state": "empty", "states_on_the_near_atoms": 3.5, "mostly_on": ["Ti312"]}], "bader_electrons_gained_by_the_electrode": 0.02, "bader_charges": {"Ti312": 2.25, "O303": -1.09, "O311": -1.41, "O292": -1.47, "O236": -1.5}, "their_changes_from_the_clean_stack": {"O303": 0.39, "O311": 0.27, "O292": 0.22, "O236": 0.18}, "spin_on_the_near_atoms_muB": 0.0, "shift_of_the_oxide's_bands_eV_by_distance_from_that_interface": {"6 Å": 0.06, "9 Å": 0.05, "13 Å": 0.04, "16 Å": 0.04, "18 Å": 0.02}}, "PBEsol": {"oxide_edges_nearest_the_defect_in_the_clean_stack_eV": {"valence": -3.2, "conduction": 2.43}, "those_edges_as_the_layer_of_defects_shifts_them_eV": {"valence": -3.15, "conduction": 2.48}, "peaks_that_it_adds_in_that_gap": [{"eV": 1.43, "state": "empty", "states_on_the_near_atoms": 3.5, "mostly_on": ["Ti312"]}], "bader_electrons_gained_by_the_electrode": 0.02, "bader_charges": {"Ti312": 2.15, "O303": -1.04, "O311": -1.35, "O292": -1.41, "O236": -1.45}, "their_changes_from_the_clean_stack": {"O303": 0.39, "O311": 0.28, "O292": 0.22, "O236": 0.19}, "spin_on_the_near_atoms_muB": 0.0, "shift_of_the_oxide's_bands_eV_by_distance_from_that_interface": {"6 Å": 0.05, "9 Å": 0.05, "13 Å": 0.04, "16 Å": 0.03, "18 Å": 0.02}}}, "run_times": ["search of the defect's forms with the learned potential PET-MAD (311 atoms): 327 s on 16 vCPUs (AMD EPYC).", "relaxation with r²SCAN, 4 runs (311 atoms): 142 to 1,202 s each on 16 vCPUs (AMD EPYC, AMD EPYC 9755, Intel Xeon).", "single point with r²SCAN, 4 runs (311 atoms): 472 to 823 s each on 32 vCPUs (AMD EPYC, AMD EPYC 9755).", "relaxations with a learned potential, and not DFT (311 atoms): 11 s on one shared H100.", "single point with HSE06, 2 runs (311 atoms): 320 to 339 s each on one H100.", "run in the DFT code that needed a larger machine (311 atoms): 904 s on 60 vCPUs (AMD EPYC).", "single point with LAK, 2 runs (311 atoms): 738 to 1,620 s each on 32 vCPUs (AMD EPYC, AMD EPYC 9755).", "single point with PBEsol, 2 runs (311 atoms): 500 to 1,513 s each on 32 vCPUs (AMD EPYC, AMD EPYC 9755)."]}